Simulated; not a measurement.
{"material": "amorphous Sn₀.₇Al₀.₃O₁.₈₅ on Si", "family": "amorphous insulators on silicon, germanium and other cubic channels", "design": {"channel": "Si", "host": "Sn", "guest": "Al", "share": 0.3, "nitrogen": 0}, "what": "one cell of amorphous Sn₀.₇Al₀.₃O₁.₈₅", "formula": "Al12Sn28O74", "method": "Quenched from the melt with the learned potential PET-MAD, which also gave the vibrations, and relaxed with its cell in r²SCAN (our DFT code). The gap with vibrations is from one snapshot, so its difference from the gap at rest is noisy. A gap is at Γ. It passes over one filled level for every 20 anions, and up to as many empty ones that are spread over fewer than ten atoms. The optical permittivity is from r²SCAN in VASP.", "check_against_measurements": {"summary": "This method failed its check, against internal photoemission from one group on 12 channels and photoemission from seven groups on silicon. Between channels, a change in the insulator's conduction edge over the channel's valence edge was 0.68 eV off (root mean square), where 0.5 was allowed and predicting no change gives 0.70. A change of insulator was 0.69 eV off for electrons, against 0.64, and 0.87 for holes, against 0.92. Without silica, both were about twice as far off as predicting no change. Against internal photoemission, the conduction edges of insulators other than silica lay 0.5 eV too low on silicon, on average, and 0.5 eV too high on germanium. Barriers for holes were 0.7 eV too high on average, and Al₂O₃'s and HfO₂'s on silicon 0.9 to 2.3 eV too high. Nine of the alloy channels weren't compared, SiGe among them. The channel's gap, which the barrier for electrons subtracts, is unchecked, as are the density, the permittivity and the bonds.", "properties": {}}, "caveats": ["By our own rule, a cell is partly crystallised if its cations' strongest Bragg peak is over half a perfect crystal's. Glassy ones have 0.15 to 0.4 of it, and some lie between.", "The hybrid's gaps of these glasses can miss those of real films by about 2 eV either way. Silica's is 9.9 eV against a measured 8.9 (Afanas'ev and Stesmans, 2000)."], "quench_ps": 13.8, "partly_crystallised": false, "density_g_cm3": 5.25, "optical_permittivity_zz": 3.543, "gap_ev": {"r2scan": 1.947, "hse06": 2.98, "dielectric_dependent_pbe0": 4.03, "dielectric_dependent_pbe0_with_vibrations": 3.785}, "cations": {"Al": {"anions_around": 4.583, "median_bond_angstrom": 1.797}, "Sn": {"anions_around": 5.643, "median_bond_angstrom": 2.061}}, "largest_force_left_ev_angstrom": 0.057, "structure_from_learned_potential": {"lattice_angstrom": [[11.575, 0.0, 0.0], [0.0, 11.575, 0.0], [0.0, 0.0, 11.575]], "sites_fractional": [["O", 0.3084, 0.0879, 0.0302], ["O", 0.0568, 0.9727, 0.3091], ["O", 0.4527, 0.8636, 0.6883], ["O", 0.2034, 0.7293, 0.6896], ["Sn", 0.2685, 0.4485, 0.0175], ["Sn", 0.5821, 0.3442, 0.1438], ["Al", 0.4764, 0.6377, 0.1354], ["Sn", 0.9834, 0.8798, 0.8553], ["O", 0.182, 0.3343, 0.9038], ["O", 0.585, 0.2211, 0.9957], ["O", 0.8455, 0.2014, 0.9438], ["Sn", 0.2872, 0.8694, 0.7448], ["O", 0.8173, 0.4273, 0.4592], ["O", 0.4613, 0.2263, 0.167], ["O", 0.7463, 0.1528, 0.6131], ["Sn", 0.1875, 0.5527, 0.7161], ["Al", 0.6462, 0.8695, 0.4487], ["O", 0.4652, 0.2866, 0.7377], ["O", 0.6275, 0.5047, 0.3719], ["Al", 0.4653, 0.8224, 0.9593], ["O", 0.1368, 0.9512, 0.7963], ["Sn", 0.049, 0.7178, 0.594], ["O", 0.0963, 0.8389, 0.485], ["Sn", 0.7943, 0.0485, 0.0087], ["O", 0.489, 0.9696, 0.9181], ["O", 0.2926, 0.86, 0.3372], ["Sn", 0.4784, 0.0873, 0.0535], ["O", 0.0594, 0.4469, 0.3315], ["O", 0.6823, 0.2733, 0.7764], ["O", 0.627, 0.8594, 0.2864], ["O", 0.748, 0.9812, 0.4149], ["O", 0.8894, 0.9093, 0.9935], ["O", 0.9248, 0.6071, 0.0445], ["Sn", 0.4778, 0.4421, 0.6429], ["O", 0.4848, 0.4816, 0.1771], ["O", 0.1288, 0.1006, 0.5358], ["O", 0.0587, 0.1531, 0.0215], ["O", 0.9292, 0.8015, 0.7033], ["O", 0.8348, 0.2091, 0.3976], ["Sn", 0.9992, 0.5291, 0.1834], ["Sn", 0.5926, 0.933, 0.769], ["Sn", 0.1908, 0.1622, 0.1287], ["O", 0.5913, 0.3277, 0.5636], ["Sn", 0.8966, 0.2452, 0.239], ["O", 0.1409, 0.5518, 0.088], ["O", 0.2454, 0.3008, 0.4864], ["O", 0.292, 0.9925, 0.6267], ["O", 0.6659, 0.4295, 0.0127], ["Sn", 0.4522, 0.5105, 0.358], ["O", 0.3217, 0.799, 0.9014], ["Sn", 0.2029, 0.7012, 0.9993], ["Sn", 0.6755, 0.0258, 0.2608], ["Sn", 0.7865, 0.7497, 0.6148], ["O", 0.4914, 0.3372, 0.3587], ["O", 0.643, 0.0144, 0.0881], ["O", 0.3513, 0.6042, 0.0505], ["O", 0.0182, 0.5884, 0.727], ["Sn", 0.1386, 0.8279, 0.2796], ["Al", 0.4362, 0.9855, 0.5739], ["O", 0.2704, 0.1638, 0.2887], ["Sn", 0.0066, 0.2967, 0.9403], ["Sn", 0.5687, 0.351, 0.8817], ["O", 0.2229, 0.5668, 0.8829], ["Al", 0.599, 0.2076, 0.6602], ["O", 0.4541, 0.6709, 0.2868], ["O", 0.615, 0.6587, 0.0759], ["O", 0.9456, 0.3664, 0.1213], ["Sn", 0.4389, 0.1696, 0.3338], ["O", 0.9495, 0.4419, 0.8891], ["O", 0.687, 0.6326, 0.6732], ["O", 0.1601, 0.8217, 0.1096], ["Sn", 0.8219, 0.1649, 0.7713], ["Al", 0.6461, 0.6344, 0.8147], ["O", 0.7041, 0.7298, 0.457], ["O", 0.9028, 0.667, 0.5117], ["Al", 0.1531, 0.558, 0.3897], ["O", 0.9377, 0.0302, 0.7791], ["O", 0.0474, 0.7267, 0.9036], ["O", 0.2369, 0.1974, 0.7127], ["O", 0.0647, 0.2114, 0.2636], ["Sn", 0.6805, 0.3311, 0.4089], ["Al", 0.8186, 0.09, 0.4939], ["Sn", 0.4503, 0.8488, 0.2823], ["Al", 0.9486, 0.5919, 0.8795], ["Al", 0.0547, 0.9849, 0.461], ["Sn", 0.0832, 0.0998, 0.7056], ["O", 0.7273, 0.326, 0.2338], ["O", 0.6861, 0.8886, 0.6206], ["O", 0.8246, 0.0958, 0.1796], ["O", 0.4344, 0.5506, 0.5265], ["Al", 0.3038, 0.3059, 0.8032], ["O", 0.3067, 0.4316, 0.7058], ["O", 0.9865, 0.2391, 0.7595], ["Sn", 0.7575, 0.5787, 0.0593], ["O", 0.4482, 0.7993, 0.1068], ["O", 0.0845, 0.6629, 0.3009], ["O", 0.936, 0.0184, 0.5456], ["O", 0.5797, 0.769, 0.8627], ["O", 0.4986, 0.9062, 0.4573], ["Al", 0.2656, 0.1675, 0.5579], ["O", 0.5365, 0.0679, 0.6675], ["O", 0.5524, 0.5053, 0.7958], ["O", 0.278, 0.4885, 0.3368], ["O", 0.3948, 0.3598, 0.9299], ["Sn", 0.1902, 0.3233, 0.3287], ["O", 0.6138, 0.1576, 0.3595], ["O", 0.7183, 0.0306, 0.8447], ["Sn", 0.7798, 0.5826, 0.4032], ["O", 0.2264, 0.3358, 0.1465], ["O", 0.834, 0.5766, 0.2373], ["O", 0.4726, 0.0208, 0.2313], ["O", 0.7834, 0.6197, 0.885], ["O", 0.3991, 0.1208, 0.4948], ["O", 0.1468, 0.5796, 0.5378]]}, "structure_after_r2scan": {"lattice_angstrom": [[11.696, -0.311, 0.132], [-0.311, 11.57, -0.363], [0.132, -0.363, 11.315]], "sites_fractional": [["O", 0.3162, 0.0962, 0.0119], ["O", 0.0576, 0.967, 0.3404], ["O", 0.4414, 0.8672, 0.6849], ["O", 0.2025, 0.7242, 0.6897], ["Sn", 0.2682, 0.456, 0.0156], ["Sn", 0.6027, 0.3542, 0.1415], ["Al", 0.481, 0.6392, 0.1377], ["Sn", 0.9843, 0.8725, 0.8654], ["O", 0.1793, 0.354, 0.8895], ["O", 0.567, 0.2423, 0.9893], ["O", 0.8477, 0.1961, 0.96], ["Sn", 0.2817, 0.869, 0.7522], ["O", 0.8309, 0.4408, 0.4609], ["O", 0.4828, 0.2387, 0.189], ["O", 0.7609, 0.1489, 0.6165], ["Sn", 0.195, 0.549, 0.7108], ["Al", 0.6358, 0.8705, 0.4408], ["O", 0.4689, 0.2922, 0.7247], ["O", 0.6291, 0.4763, 0.3667], ["Al", 0.4684, 0.8224, 0.9554], ["O", 0.1423, 0.9494, 0.8293], ["Sn", 0.0456, 0.6952, 0.5995], ["O", 0.0993, 0.8218, 0.4982], ["Sn", 0.7924, 0.0379, 0.0067], ["O", 0.4916, 0.9705, 0.9198], ["O", 0.2893, 0.8451, 0.3467], ["Sn", 0.4784, 0.1006, 0.0543], ["O", 0.059, 0.4344, 0.3207], ["O", 0.6858, 0.2685, 0.7855], ["O", 0.6159, 0.8675, 0.2738], ["O", 0.7267, 0.9952, 0.4102], ["O", 0.8733, 0.8943, 0.9967], ["O", 0.9269, 0.6193, 0.0505], ["Sn", 0.4787, 0.4234, 0.6086], ["O", 0.4919, 0.4798, 0.1785], ["O", 0.0947, 0.0758, 0.5878], ["O", 0.0837, 0.1578, 0.9672], ["O", 0.9395, 0.7959, 0.7077], ["O", 0.8506, 0.2034, 0.4003], ["Sn", 0.9926, 0.5294, 0.1823], ["Sn", 0.5858, 0.9332, 0.761], ["Sn", 0.1942, 0.1673, 0.1047], ["O", 0.6185, 0.3237, 0.5655], ["Sn", 0.9028, 0.2336, 0.2298], ["O", 0.1301, 0.5485, 0.0744], ["O", 0.1928, 0.2647, 0.4879], ["O", 0.2818, 0.9863, 0.632], ["O", 0.6783, 0.4396, 0.0091], ["Sn", 0.4527, 0.5128, 0.3602], ["O", 0.3223, 0.8024, 0.9067], ["Sn", 0.2027, 0.7028, 0.0024], ["Sn", 0.6589, 0.0372, 0.2612], ["Sn", 0.8085, 0.7974, 0.5893], ["O", 0.4344, 0.347, 0.4291], ["O", 0.6371, 0.0428, 0.0863], ["O", 0.3468, 0.6067, 0.0679], ["O", 0.0234, 0.5725, 0.7273], ["Sn", 0.1336, 0.8251, 0.2951], ["Al", 0.4252, 0.989, 0.5747], ["O", 0.2743, 0.1724, 0.2699], ["Sn", 0.0061, 0.3134, 0.9396], ["Sn", 0.5697, 0.3686, 0.8711], ["O", 0.2409, 0.5755, 0.8766], ["Al", 0.6116, 0.2057, 0.6588], ["O", 0.4612, 0.6736, 0.2936], ["O", 0.6176, 0.6663, 0.0754], ["O", 0.9563, 0.3581, 0.1165], ["Sn", 0.4302, 0.1821, 0.3479], ["O", 0.9313, 0.4451, 0.8946], ["O", 0.7202, 0.666, 0.6548], ["O", 0.1581, 0.8231, 0.1207], ["Sn", 0.8236, 0.1633, 0.781], ["Al", 0.663, 0.6452, 0.7924], ["O", 0.7149, 0.7442, 0.4331], ["O", 0.9071, 0.6782, 0.4961], ["Al", 0.1522, 0.5505, 0.3811], ["O", 0.9388, 0.0243, 0.797], ["O", 0.0519, 0.7252, 0.9051], ["O", 0.2411, 0.1944, 0.7232], ["O", 0.0663, 0.1937, 0.2335], ["Sn", 0.7109, 0.323, 0.4143], ["Al", 0.8244, 0.0789, 0.492], ["Sn", 0.4422, 0.853, 0.2808], ["Al", 0.9479, 0.5931, 0.8771], ["Al", 0.0428, 0.9582, 0.4944], ["Sn", 0.0948, 0.1065, 0.7716], ["O", 0.7414, 0.3081, 0.2291], ["O", 0.6736, 0.895, 0.608], ["O", 0.8272, 0.0783, 0.1829], ["O", 0.4615, 0.5664, 0.5324], ["Al", 0.3104, 0.3189, 0.7934], ["O", 0.31, 0.4292, 0.6859], ["O", 0.9849, 0.2407, 0.7671], ["Sn", 0.7604, 0.5972, 0.0561], ["O", 0.451, 0.7978, 0.1049], ["O", 0.0848, 0.6533, 0.3], ["O", 0.897, 0.9572, 0.5359], ["O", 0.5817, 0.7723, 0.8513], ["O", 0.4917, 0.9092, 0.4552], ["Al", 0.236, 0.1455, 0.5645], ["O", 0.5353, 0.071, 0.6644], ["O", 0.5741, 0.5098, 0.7742], ["O", 0.2778, 0.4811, 0.3391], ["O", 0.3956, 0.3775, 0.9198], ["Sn", 0.1857, 0.3145, 0.3282], ["O", 0.6063, 0.175, 0.3698], ["O", 0.7185, 0.0254, 0.8411], ["Sn", 0.7726, 0.5852, 0.4103], ["O", 0.2268, 0.3384, 0.1358], ["O", 0.8272, 0.5667, 0.238], ["O", 0.4642, 0.0286, 0.2345], ["O", 0.7904, 0.6308, 0.8796], ["O", 0.3742, 0.1136, 0.4961], ["O", 0.1466, 0.5662, 0.5334]]}, "run_times": ["r²SCAN and HSE06 on the channel's crystal in our DFT code (8 atoms): 26 s on 16 vCPUs (Intel Xeon).", "melt, quench and vibrations of the glass with PET-MAD, 6 runs (114 atoms): 1,437 to 2,734 s each on 4 vCPUs (AMD EPYC, Intel Xeon).", "r²SCAN relaxation of the glass in our DFT code, 6 runs (114 atoms): 235 to 470 s each on 16 vCPUs (AMD EPYC, Intel Xeon).", "levels of the glass in our DFT code, once with HSE06 and twice with dielectric-dependent PBE0, 6 runs (114 atoms): 297 to 503 s each on 16 vCPUs (AMD EPYC, Intel Xeon).", "melt and quench of the insulator on the channel with PET-MAD, 10 runs (235 atoms): 622 to 3,189 s each on 16 vCPUs (AMD EPYC, Intel Xeon).", "r²SCAN relaxation of the stack in our DFT code, 10 runs (235 atoms): 167 to 335 s each on 16 vCPUs (AMD EPYC, Intel Xeon)."]}